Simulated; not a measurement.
{"step": "SiI2N(CH3)2* → SiIN(CH3)2* + I*", "face": "Mo₃Si(110)", "about": "Part of a network of reactions for the thermal atomic layer deposition of Mo3Si on itself. The slab was cut from the crystal at rev-vdW-DF2's lattice (a = 4.891 Å), and is 6.7 Å thick, with its lowest 44% of atoms held and Si outermost. In rev-vdW-DF2 it had the lowest surface energy of 15 endings of 5 low-index faces that aren't polar, each in its smallest cell, at chemical potentials midway between those of the film's equilibria with its two neighbouring solids. In rev-vdW-DF2's tests of this slab with Cl, CO and an adatom, a finer k-mesh than the energies' moved an energy of adsorption by up to 0.008 eV (0.5%), a wider cell (where the site was the same) by 0.005 eV (0.3%), and more held layers by 0.05 eV (3.1%), where the percentages are of those energies' mean size.", "method": "Plane-wave PAW DFT in our DFT code. rev-vdW-DF2 made the structures and vibrations, from starts that learned potentials proposed, and r²SCAN+rVV10, optB88-vdW and RPBE are single points on those structures. optB88-vdW is close kin to rev-vdW-DF2, so their agreement shows little, and RPBE has no dispersion, so it binds large fragments too weakly. A star marks what is adsorbed. Each fragment is alone in its cell on a clean face, where a film that grows is crowded and rough. Energies are electronic, with no zero-point energy unless they say so. The slab is Mo48Si24, with its lowest 32 atoms held, in a cell of 1.35 nm² by 25 Å, with a dipole correction. Its k-mesh is 2×2 shifted for structures and 3×3 shifted for energies, which are extrapolated from a Gaussian smearing of 0.2 eV. Each energy had a search for lower electronic states. rev-vdW-DF2's also tested for a magnet, and the other methods have spin only where it found one. Wavenumbers are with the slab held still, so by the reduced mass the stretch of a bond to one of its atoms is too low, by up to about half where that atom is much the lighter. Reactants and products are each at their lowest found, and apart, from runs that aren't among those timed here. Atoms count as bonded within 1.22 times the sum of their covalent radii plus 0.1 Å, and hollows of different stacking aren't told apart.", "search": "The learned potential PET-MAD began 18 scans and 40 guesses with the bonds half made, and refined the lowest, which it also tried at 24 other places. Another learned potential climbed from 32 copies of the lowest tops. DFT tried 3 of the lowest paths, and a lower one may exist. Moves between sites and conformers are taken to be faster than the step. One calculator jumped between all these structures, which is the likely cause of any warning on its trajectory's energy.", "known_errors": ["Against 15 barriers of small molecules on Ru, Rh, Ir and NiAl, derived from measurements (three are those of functionals that match molecular beams, one of them RPBE), the mean absolute error was 0.41 eV (46% of the mean size) in rev-vdW-DF2, 0.50 (55%) in r²SCAN+rVV10, 0.35 (39%) in optB88-vdW and 0.16 (18%) in RPBE. On average rev-vdW-DF2 put the 7 from the gas 0.56 eV (77%) too low, the 5 splittings on the surface 0.29 eV (31%) too low and the 3 recombinations 0.28 eV (22%) too high. In rev-vdW-DF2, 29 differences between them of over 0.2 eV (0.87 on average) were 58% off, and 86% had the right sign. So rev-vdW-DF2 missed our pass mark (0.2 eV and 25%, with differences under 50% off and 85% right in sign). RPBE met it. Trends between faces are barely tested. No measured case had a halogen, a precursor or a large ligand, or was on Mo or a silicide.", "A random 162 steps were searched again on PET-MAD alone, about three times as hard and from another seed. In rev-vdW-DF2 its top was over 0.1 eV lower (about 14% of a typical barrier) in 24, and that much higher in 11. Only 10 of the lower ones were converged saddles that lead to the products, and those were at most 0.5 eV lower.", "As a test of the program alone, VASP made r²SCAN+rVV10 single points on the same structures for 1099 steps of smaller fragments without spin. Its barriers differed from our DFT code's by a mean 0.004 eV (0.6% of their mean size), and by at most 0.03."], "outcome": "The top is a saddle that was converged on DFT's forces, with a negative curvature along its mode. DFT relaxations from its two sides gave the structures before and after it. Those could stop at 0.05 eV/Å, so either may be a shelf and no true minimum.", "top_above_the_reactants_eV": {"rev-vdW-DF2": 0.14, "r²SCAN+rVV10": 0.12, "optB88-vdW": 0.14, "RPBE": 0.08, "range": "0.06 eV, 50% of their mean size (0.02 eV without RPBE)"}, "reaction_energy_eV": {"rev-vdW-DF2": -0.08, "r²SCAN+rVV10": -0.16, "optB88-vdW": -0.07, "RPBE": 0.0, "range": "0.16 eV, of values near zero (0.09 eV without RPBE)", "signs": "too near zero to tell"}, "rates": {"about": "By transition-state theory, at kT/h over the highest in free energy of the top and the two sides, with no tunnelling, diffusion or count of equivalent paths. Where two fragments meet, a constant is per site, and is to be multiplied by both coverages. The adsorbate's atoms vibrate harmonically on a rigid slab, with imaginary modes and those under 50 cm⁻¹ raised to that, which understates the entropy of what is loosely bound.", "°C": [200, 300, 400], "forward": {"rev-vdW-DF2_zero_point_change_to_the_top_eV": 0.01, "rev-vdW-DF2_prefactor_over_the_top_at_300_°C_per_s": "1.3e+12", "log10_rate_constant_per_s": {"rev-vdW-DF2": [10.6, 10.9, 11.0], "r²SCAN+rVV10": [10.7, 11.0, 11.1], "optB88-vdW": [10.6, 10.8, 11.0], "RPBE": [11.2, 11.3, 11.3], "range": [0.6, 0.5, 0.3], "range_without_RPBE": [0.1, 0.2, 0.1]}}, "backward": {"rev-vdW-DF2_zero_point_change_to_the_top_eV": -0.03, "rev-vdW-DF2_prefactor_over_the_top_at_300_°C_per_s": "4.3e+13", "log10_rate_constant_per_s": {"rev-vdW-DF2": [11.5, 12.0, 12.2], "r²SCAN+rVV10": [10.8, 11.4, 11.8], "optB88-vdW": [11.7, 12.1, 12.3], "RPBE": [13.0, 13.1, 13.1], "range": [2.2, 1.7, 1.3], "range_without_RPBE": [0.9, 0.7, 0.5]}}}, "in_rev-vdW-DF2": {"apart": {"SiI2N(CH3)2*": "Si to 1 Mo; I to 1 Mo (×2)", "SiIN(CH3)2*": "N to 1 Mo; Si to 2 Mo and 1 Si", "I*": "I to 1 Mo and 1 Si"}, "along_the_path": {"before": {"eV_against_the_top_on_the_structures_mesh": -0.14, "parting_Si10–I11_Å": 2.74, "bonded": "Si to 1 Mo; I to 1 Mo (×2)"}, "top": {"eV_against_the_top_on_the_structures_mesh": 0.0, "parting_Si10–I11_Å": 4.36, "bonded": "Si to 1 Mo and 1 Si; I to 1 Mo and 1 Si; I to 1 Mo"}, "after": {"eV_against_the_top_on_the_structures_mesh": -0.01, "parting_Si10–I11_Å": 4.7, "bonded": "Si to 1 Mo and 1 Si; I to 1 Mo and 1 Si; I to 1 Mo"}}, "at_the_top": {"bonds_to_the_slab_Å": {"Si10–Mo(s)": [2.41], "Si10–Si(s)": [2.71], "I11–Mo(s)": [2.89], "I11–Si(s)": [2.97], "I12–Mo(s)": [3.0]}, "own_bonds_Å": {"C1–N5": 1.47, "N5–C6": 1.45, "N5–Si10": 1.71, "Si10–I12": 2.58}, "bader_charge_e": -0.34, "bader_charges_e": {"C1": 0.32, "N5": -1.46, "C6": 0.36, "Si10": 1.17, "I11": -0.42, "I12": -0.41}, "work_function_eV": {"clean": 4.7, "with_it": 4.24}, "d_band_centre_of_the_bonded_atoms_when_clean_eV": -0.28, "largest_move_of_a_slab_atom_Å": 0.13, "wavenumbers_cm-1": "9 27 37 41 50 58 86 103 109 120 170 172 213 244 282 362 405 671 963 1048 1073 1121 1146 1270 1394 1418 1420 1433 1441 1464 2901 2908 2951 2959 2995 3038", "structure_Å": "C1 0.00 0.00 3.17; H2 -0.35 0.03 2.13; H3 -0.74 0.51 3.80; H4 0.07 -1.06 3.48; N5 1.31 0.65 3.29; C6 1.81 0.67 4.65; H7 1.97 -0.36 5.02; H8 1.09 1.17 5.31; H9 2.77 1.21 4.71; Si10 2.00 1.24 1.84; I11 0.40 5.27 2.28; I12 4.40 1.95 2.49; Mo(s) 1.34 1.47 -0.47; Si(s) 2.96 -0.52 0.02; Mo(s) 0.52 4.55 -0.52; Si(s) -1.13 6.45 0.02; Mo(s) 4.50 1.71 -0.50"}}, "doubts": ["Some of these results are doubtful; see the notes after them."], "notes_on_the_results": {"doubts": ["On a rigid slab the saddle has no imaginary mode, so its lowest one is left out of the rates."]}, "run_times": ["a search for a fragment's poses with the learned potential PET-MAD (84 atoms): 661 s on 16 vCPUs (AMD EPYC).", "a search for a step's saddles with the learned potential PET-MAD (84 atoms): 692 s on 16 vCPUs (AMD EPYC).", "rev-vdW-DF2 search for a saddle and its ends in our DFT code, with the learned potential PET-MAD choosing the steps, 2 runs (84 atoms): 325 to 2,528 s each on 16 vCPUs (AMD EPYC, Intel Xeon).", "rev-vdW-DF2 relaxation of a slab in our DFT code (72 atoms): 31 s on 16 vCPUs (AMD EPYC).", "rev-vdW-DF2 single point on a slab in our DFT code, with a search for lower electronic states, 3 runs (72 to 84 atoms): 15 to 1,061 s each on 16 vCPUs (AMD EPYC, Intel Xeon).", "r²SCAN+rVV10 single point on a slab in our DFT code, with a search for lower electronic states, 2 runs (72 to 84 atoms): 108 to 162 s each on 16 vCPUs (AMD EPYC).", "optB88-vdW single point on a slab in our DFT code, with a search for lower electronic states, 2 runs (72 to 84 atoms): 43 to 78 s each on 16 vCPUs (AMD EPYC).", "RPBE single point on a slab in our DFT code, with a search for lower electronic states, 2 runs (72 to 84 atoms): 35 to 66 s each on 16 vCPUs (AMD EPYC, Intel Xeon).", "searches for saddles and their ends with a learned potential, and not DFT (84 atoms): 7 s on one shared H100.", "rev-vdW-DF2 force constants of an adsorbate by finite differences in our DFT code, 2 runs (84 atoms): 625 to 1,409 s each on 16 vCPUs (AMD EPYC, Intel Xeon)."]}